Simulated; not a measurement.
{"formula": "CsSbS2", "space_group": "P2_1/c", "property": "relaxed structure and ground state", "method": {"name": "BEEF-vdW", "program": "VASP 6.6.1", "in_general": "The crystal is relaxed with density functional theory in VASP, a plane-wave PAW code, using BEEF-vdW, a nonlocal van der Waals functional that was trained on molecules, solids and surfaces, with spin. DFT starts from a learned potential's guess (PET-MAD or PET-OMat) where that lies near the starting structure, and from the starting structure too where the guess goes far. A few collinear magnetic orders are tried wherever a moment survives, and the relaxation keeps the starting symmetry unless such an order lowers it. All this is at 0 K, for perfectly ordered crystals, without zero-point energy, spin–orbit coupling or a Hubbard U. VASP gives the energies, forces and stresses, and our own optimiser moves the atoms and the cell, with the stress corrected for the finite cutoff."}, "structure": {"cell": {"a": 8.229, "b": 10.035, "c": 7.192, "beta": 100.06}, "sites": [["Cs", "4e", 0.1512, 0.0731, 0.2816], ["Sb", "4e", 0.3869, 0.6574, 0.3321], ["S", "4e", 0.1946, 0.748, 0.5384], ["S", "4e", 0.2957, 0.068, 0.8019]], "relaxed_in": "BEEF-vdW", "starting_structure": "a measured one from the Crystallography Open Database", "before_relaxation": {"space_group": "P2_1/c", "cell": {"a": 7.715, "b": 9.784, "c": 7.059, "beta": 101.44}, "sites": [["Cs", "4e", 0.1556, 0.0738, 0.2877], ["Sb", "4e", 0.3987, 0.6651, 0.3505], ["S", "4e", 0.1885, 0.7451, 0.5447], ["S", "4e", 0.3118, 0.0662, 0.8022]]}}, "values": {"volume_Å3_per_atom": 36.55, "density_g_per_cm3": 3.62, "formation_energy_eV_per_atom": -0.804, "band_gap_eV": 1.81, "least_direct_gap_eV": 1.95, "magnetic_order": "none"}, "measured": ["Measured at an unlisted temperature: a = 7.715 Å, b = 9.784 Å, c = 7.059 Å and β = 101.44° (Doklady Akademii Nauk SSSR 251, 603, 1980; COD 1530125). The relaxed volume is 12.0% larger. In the measured cell, the relaxed fractional coordinates put every atom within 0.17 Å of its measured place."], "notes_on_the_results": {"notes": ["Relaxed CsSbS₂: space group P2_1/c, 16 atoms in the primitive cell, 36.55 Å³ per atom, 3.62 g/cm³", "Neighbours: Cs has 8 S at 3.71 to 3.89 Å. Sb has 3 S (1 at 2.38, 1 at 2.52 and 1 at 2.59 Å) [SbS₃ trigonal pyramid]. S1 has 2 Sb at 2.52 and 2.59 Å (105° apart) and 4 Cs at 3.71 to 3.78 Å. S2 has 1 Sb at 2.38 Å and 4 Cs at 3.72 to 3.89 Å.", "The strongest bonds, judged by their lengths, form a three-dimensional network only if contacts that aren't among the neighbours above are counted too, of which the shortest is Cs–Sb at 4.11 Å.", "Formation energy: −0.804 eV per atom, from bcc Cs (space group Im-3m), rhombohedral Sb (space group R-3m) and orthorhombic S₈ (space group Fddd).", "Magnetism: no moments survive from a start with parallel spins.", "Band gap (BEEF-vdW): 1.81 eV, indirect, from a point near k = (0.53, 0, −0.31) to a point near k = (0.33, 0, 0). At their nearest, the two edges' k-points lie 0.29 Å⁻¹ apart. The least direct gap is 1.95 eV, at the zone-boundary point k = (0.5, 0, 0). Here k is in the reciprocal axes of the conventional cell."]}, "run_times": {"this_calculation": ["VASP, BEEF-vdW single point (16 atoms, 8 k-points, spin-polarised, light settings): 83 s on 32 vCPUs (AMD EPYC).", "The learned potential PET-OMat, finite-difference Hessian to precondition DFT's relaxation, 2 runs (16 atoms): 10 to 12 s each on 4 vCPUs (AMD EPYC).", "VASP, BEEF-vdW relaxation, 2 runs (16 atoms): 6.7 min (36 k-points, 3 steps) and 7.1 min (8 k-points, 6 steps) on 32 vCPUs (AMD EPYC).", "VASP, BEEF-vdW single point with band energies (16 atoms, 20 k-points, bands at 102 k-points): 11 min on 32 vCPUs (Intel Xeon).", "Together these used 14 vCPU-hours."]}}